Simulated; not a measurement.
{"formula": "C8H10N4O5", "space_group": "P-1", "property": "orbital make-up of the electronic states", "method": {"name": "r²SCAN+rVV10, with Löwdin's projections of the states", "program": "our DFT code", "known_error": "In our tests on 61 crystals, our DFT code and VASP agreed within 0.05 eV on a centre and 1 point on a share nine times in ten, but another choice of orbitals often changes a share by 10 to 60% of itself, and typically moves a centre by 0.1 eV, or by 0.3 for an early metal's d and 0.7 for a metal's p."}, "notes": ["Our DFT code projects the states on free atoms' orbitals, made orthogonal by Löwdin's method, and our own script averages over energy, so counts and shares are approximate.", "A shell's centre is the mean energy of the middle 80% of its filled states, over all its element's atoms, and its marks are the means around their 10% and 90% points. Its count includes its share of the bonds, so a formally empty shell has one too.", "What a shell has below the lowest energy that is counted, as in the 2s bands of N, O and F, is left out, so its count can be short.", "Energies are from the valence-band top, and states are counted down to −12 eV. A shell may have gaps between its marks, so its centre is a mean and needn't be a level. Weight in a distant band can pull a mark far out, and the centre too.", "The shares of the highest filled and the lowest empty state are means over any states that are degenerate with them. Those within 0.3 eV can differ, since a flatter band nearby can outweigh that state.", "The rest of the states lies in shells that aren't named, such as most elements' outer s, or in no orbital, as between the atoms.", "The remaining notes are on the crystal's structure and ground state.", "In a crystal of molecules, the gap in r²SCAN+rVV10 was typically 35 to 45% narrower than by G₀W₀ in our tests."], "structure": {"cell": {"a": 5.438, "b": 5.935, "c": 15.514, "alpha": 98.93, "beta": 93.15, "gamma": 100}, "sites": [["C", "2i", 0.0862, 0.2244, 0.3983], ["C", "2i", 0.0866, 0.2099, 0.9247], ["C", "2i", 0.1455, -0.0015, 0.7768], ["C", "2i", 0.1723, 0.0183, 0.8668], ["C", "2i", 0.1935, 0.8156, 0.631], ["C", "2i", 0.2942, 0.8631, 0.9034], ["C", "2i", 0.3449, 0.6757, 0.7595], ["C", "2i", 0.3808, 0.6911, 0.8491], ["H", "2i", -0.0041, 0.2647, 0.5261], ["H", "2i", 0.067, 0.1192, 0.7427], ["H", "2i", 0.1337, 0.5478, 0.0708], ["H", "2i", 0.1728, 0.7382, 0.1708], ["H", "2i", 0.281, 0.6773, 0.5991], ["H", "2i", 0.2883, 0.9787, 0.6138], ["H", "2i", 0.3108, 0.2712, 0.5115], ["H", "2i", 0.3196, 0.8784, 0.9739], ["H", "2i", 0.4075, 0.5455, 0.714], ["H", "2i", 0.4769, 0.5693, 0.8757], ["O", "2i", 0.0329, 0.6806, 0.3387], ["O", "2i", 0.1863, 0.273, 1.0005], ["O", "2i", 0.2459, 0.2159, 0.3455], ["O", "2i", 0.3807, 0.759, 0.421], ["O", "2i", 0.3867, 0.7406, 0.2799], ["N", "2i", 0.0947, 0.6938, 0.1079], ["N", "2i", 0.1343, 0.2632, 0.485], ["N", "2i", 0.2315, 0.8296, 0.7256], ["N", "2i", 0.2681, 0.7264, 0.3464]], "relaxed_in": "r²SCAN+rVV10", "starting_structure": "a measured one from the Crystallography Open Database"}, "values": {"filled_shells": {"C 2p": {"electrons_per_atom": 2.5, "centre_eV": -5.36, "lower_mark_eV": -9.2, "upper_mark_eV": -1.8}, "H 1s": {"electrons_per_atom": 0.6, "centre_eV": -6.48, "lower_mark_eV": -9.8, "upper_mark_eV": -3.7}, "O 2p": {"electrons_per_atom": 4.6, "centre_eV": -2.83, "lower_mark_eV": -7.7, "upper_mark_eV": -0.3}, "N 2p": {"electrons_per_atom": 3.2, "centre_eV": -5.76, "lower_mark_eV": -9.2, "upper_mark_eV": -0.9}}, "shares_within_0.3_eV_of_the_valence_band_top_percent": {"O 2p": 92, "C 2p": 4, "N 2p": 2, "the rest": 1}, "shares_within_0.3_eV_of_the_conduction_band_bottom_percent": {"C 2p": 73, "N 2p": 20, "O 2p": 2, "H 1s": 1, "the rest": 4}, "shares_of_the_highest_filled_state_percent": {"O 2p": 89, "C 2p": 6, "N 2p": 3, "the rest": 1}, "shares_of_the_lowest_empty_state_percent": {"C 2p": 73, "N 2p": 19, "O 2p": 2, "H 1s": 1, "the rest": 5}}, "ground_state": {"method": "r²SCAN+rVV10", "program": "our DFT code", "energy_above_hull_meV_per_atom": 308, "magnetic_order": "none"}, "run_times": {"this_property": ["Our DFT code, r²SCAN+rVV10 single point with density of states (54 atoms, 75 k-points, 440-point k-mesh for the density of states): 2.8 min on 16 vCPUs (Intel Xeon)."]}}